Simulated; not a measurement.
{"material": "amorphous Hf₆₀Y₂₇Al₁₃ oxide", "family": "amorphous high-κ oxides", "design": {"base": "Hf", "second": "Al", "second_percent": 13, "third": "Y", "third_percent": 27, "fourth": null, "fourth_percent": 0, "nitrogen": 0}, "nominal_atomic_percent": {"Al": 4.64, "Hf": 21.43, "O": 64.29, "Y": 9.64}, "method": "One cell of this glass, which learned potentials quenched from the melt and DFT then relaxed. One cell's values scatter about the glass's. Springs kept the hot anions from pairing. So fast a quench leaves more disorder than a real glass has, and the composition may really crystallise or unmix. VASP then calculated the cells in r²SCAN+rVV10 at one k-point, without spin. A cell counts as relaxed if no force is over 0.15 eV/Å. A learned potential proposes how the ions follow a strain or a field, and directions in which it slides are pinned. That can leave one cell's modulus a fifth too high. The moduli are Voigt's averages, an upper bound. Neighbours are counted within 1.32 times the cation's usual distance to its three nearest anions, and their means are over the cations. The mean bond length averages each kind of bond's median. The formation energy is from the elements' crystals and molecules, whose runs had their own cutoff and k-meshes, with no correction. The electrons' responses are plain r²SCAN's. The spectrum is of independent electrons on a finer mesh, with the empty bands raised by HSE06's shift. Tauc's line is fitted where α is 30,000 to 200,000 per cm, and no gap is given where it ends well below the cells' lowest transitions. The index is at 633 nm, from ε∞ in a finite field, with that spectrum's dispersion.", "check_against_measurements": {"summary": "Against measurements on dense films and bulk glasses of oxides and oxynitrides, this method's mean error, and its root-mean-square error in a change, were: density 1% low and 5% (45 cases); Young's modulus 18% low and 21% (29 cases); index 1% high and 3% (34 cases); dielectric constant κ 3% low and 37% (76 cases); Tauc gap 13% low and 23% (31 cases, and 1 with no value). Over amorphous materials of all sorts, they were 1% high and 2% for 50 bond lengths, and 1% high and 13% for 53 coordination numbers. No formation energy or thermal conductivity was compared.", "properties": {"density": {"bar": "met", "least_change_taken_as_resolved": "12%"}, "Young's modulus": {"bar": "missed, with an error in a change of 21% (23% among films), against a bar of 11% and 64% for predicting no change", "least_change_taken_as_resolved": "26%"}, "refractive index": {"bar": "missed, with an error in a change of 4.1% among films, against a bar of 3.5% and 19% for predicting no change", "least_change_taken_as_resolved": "7%"}, "dielectric constant κ": {"bar": "missed, with an error in a change of 37% (45% among films), against a bar of 15% and 90% for predicting no change", "least_change_taken_as_resolved": "57%"}, "Tauc gap": {"bar": "missed, with an error in a change of 23%, against a bar of 9% and 39% for predicting no change", "least_change_taken_as_resolved": "26%"}, "mean bond length": {"bar": "missed, with an error in a change of 2.7% among films, against a bar of 2% and 22% for predicting no change", "least_change_taken_as_resolved": "4%"}, "mean coordination number": {"bar": "missed, with an error in a change of 13% (15% among films), against a bar of 10% and 69% for predicting no change", "least_change_taken_as_resolved": "17%"}}}, "atoms_in_the_cell": {"Al": 5, "Hf": 21, "O": 63, "Y": 9}, "density_g_per_cm3": 7.701, "youngs_modulus_gpa": 137.428, "mean_coordination": 6.0, "mean_bond_length_angstrom": 2.13, "formation_energy_ev_per_atom": -3.706, "static_dielectric_constant": 17.752, "refractive_index": 2.021, "tauc_gap_ev": 5.546, "bulk_modulus_gpa": 137.476, "shear_modulus_gpa": 51.533, "electronic_dielectric_constant": 3.973, "hse06_gap_between_levels_at_gamma_ev": 5.329, "failures": [], "structure_from_the_learned_potential": {"cubic_cell_side_angstrom": 10.722, "positions_angstrom": {"Al": [[4.54, 7.444, 8.491], [5.13, 8.622, 1.961], [6.165, 5.82, 10.147], [3.001, 7.865, 3.64], [6.306, 0.482, 6.76]], "Hf": [[7.849, 3.311, 4.222], [5.679, 7.961, 5.41], [4.951, 3.013, 8.656], [10.512, 3.525, 7.14], [0.461, 9.97, 9.972], [0.336, 6.001, 4.681], [2.046, 8.492, 7.434], [7.648, 8.738, 8.568], [9.507, 0.746, 5.956], [9.381, 8.205, 5.896], [10.043, 4.692, 1.518], [8.191, 8.383, 0.759], [8.003, 6.715, 3.423], [2.148, 1.132, 7.215], [2.539, 3.136, 0.437], [3.903, 10.497, 4.792], [2.501, 0.153, 1.621], [2.438, 4.771, 7.691], [4.828, 2.945, 5.195], [6.406, 2.743, 1.019], [8.73, 2.332, 9.49]], "O": [[1.442, 2.823, 8.082], [6.464, 4.123, 5.47], [3.695, 7.81, 5.215], [5.314, 1.148, 4.282], [5.274, 9.3, 3.605], [3.969, 3.788, 6.906], [9.812, 7.578, 3.841], [9.529, 1.721, 7.771], [6.788, 2.211, 9.633], [2.993, 4.85, 1.287], [1.911, 0.728, 10.562], [9.052, 9.739, 2.026], [1.218, 4.501, 5.781], [3.247, 4.115, 9.418], [1.052, 10.327, 8.108], [3.764, 9.011, 8.621], [3.56, 4.045, 4.109], [0.765, 0.638, 2.669], [3.153, 6.668, 7.699], [6.731, 7.873, 2.06], [6.01, 7.522, 7.44], [7.609, 6.846, 9.912], [6.082, 4.804, 0.843], [9.027, 4.172, 8.601], [9.75, 0.736, 10.308], [7.553, 0.748, 5.578], [9.011, 6.662, 1.529], [1.149, 7.978, 9.243], [8.629, 3.234, 0.709], [3.922, 7.329, 2.212], [0.551, 3.116, 0.976], [10.214, 9.901, 4.99], [8.948, 3.531, 5.883], [6.071, 6.401, 4.17], [5.31, 9.897, 6.093], [8.884, 9.724, 7.18], [0.518, 5.287, 8.044], [8.426, 4.749, 3.026], [6.081, 3.284, 3.011], [1.311, 9.094, 0.966], [6.714, 9.238, 10.409], [3.094, 1.63, 5.381], [5.783, 2.109, 7.004], [0.473, 5.822, 0.32], [7.208, 1.065, 1.705], [8.987, 6.064, 5.359], [3.773, 1.244, 8.371], [2.631, 9.601, 3.386], [8.972, 1.664, 3.817], [0.293, 4.531, 3.271], [6.576, 10.433, 8.275], [1.508, 7.067, 3.407], [9.403, 8.766, 9.833], [6.059, 4.781, 8.687], [0.64, 7.552, 6.188], [4.607, 2.301, 0.046], [2.939, 2.043, 2.153], [8.691, 7.186, 7.582], [0.516, 1.861, 5.807], [4.284, 9.891, 1.07], [4.677, 6.828, 10.12], [7.593, 8.487, 4.802], [2.519, 10.037, 6.205]], "Y": [[0.289, 9.173, 3.058], [10.033, 6.534, 9.294], [9.626, 1.294, 1.711], [7.153, 10.632, 3.567], [1.664, 2.822, 3.967], [7.609, 5.146, 7.07], [4.913, 10.583, 9.752], [2.392, 6.888, 0.431], [4.753, 5.138, 2.657]]}}, "structure_relaxed_by_dft": {"cubic_cell_side_angstrom": 10.706, "positions_angstrom": {"Al": [[4.534, 7.444, 8.487], [5.124, 8.604, 1.952], [6.165, 5.81, 10.13], [3.001, 7.856, 3.637], [6.302, 0.489, 6.748]], "Hf": [[7.828, 3.269, 4.226], [5.668, 7.945, 5.402], [4.933, 3.015, 8.64], [10.499, 3.523, 7.137], [0.462, 9.956, 9.945], [0.345, 5.988, 4.686], [2.046, 8.486, 7.416], [7.637, 8.734, 8.548], [9.504, 0.736, 5.954], [9.37, 8.191, 5.88], [10.005, 4.678, 1.522], [8.181, 8.358, 0.757], [7.991, 6.69, 3.427], [2.143, 1.137, 7.201], [2.522, 3.113, 0.421], [3.902, 10.488, 4.78], [2.495, 0.144, 1.61], [2.437, 4.772, 7.667], [4.817, 2.944, 5.172], [6.388, 2.741, 1.025], [8.703, 2.325, 9.479]], "O": [[1.436, 2.826, 8.09], [6.46, 4.103, 5.478], [3.681, 7.807, 5.222], [5.321, 1.142, 4.269], [5.258, 9.264, 3.606], [3.96, 3.793, 6.882], [9.806, 7.549, 3.834], [9.497, 1.726, 7.757], [6.754, 2.203, 9.614], [2.976, 4.832, 1.282], [1.906, 0.74, 10.533], [9.03, 9.721, 2.037], [1.234, 4.481, 5.772], [3.233, 4.126, 9.404], [1.03, 10.318, 8.07], [3.766, 9.015, 8.602], [3.54, 4.044, 4.089], [0.771, 0.639, 2.668], [3.149, 6.667, 7.698], [6.722, 7.86, 2.064], [6.003, 7.524, 7.437], [7.609, 6.837, 9.908], [6.084, 4.796, 0.844], [9.02, 4.167, 8.611], [9.739, 0.737, 10.285], [7.549, 0.768, 5.569], [9.003, 6.644, 1.536], [1.148, 7.978, 9.228], [8.591, 3.214, 0.715], [3.912, 7.32, 2.204], [0.529, 3.096, 0.99], [10.212, 9.879, 4.978], [8.951, 3.544, 5.859], [6.062, 6.378, 4.173], [5.319, 9.888, 6.077], [8.875, 9.717, 7.165], [0.513, 5.298, 7.998], [8.4, 4.719, 3.032], [6.053, 3.282, 3.018], [1.307, 9.092, 0.96], [6.697, 9.208, 10.39], [3.092, 1.635, 5.373], [5.753, 2.102, 6.985], [0.463, 5.799, 0.314], [7.19, 1.062, 1.716], [8.984, 6.057, 5.354], [3.759, 1.253, 8.366], [2.631, 9.587, 3.377], [8.983, 1.65, 3.819], [0.282, 4.534, 3.265], [6.583, 10.434, 8.263], [1.512, 7.054, 3.41], [9.39, 8.765, 9.819], [6.052, 4.777, 8.672], [0.649, 7.542, 6.18], [4.585, 2.316, 0.049], [2.935, 2.036, 2.137], [8.676, 7.18, 7.568], [0.523, 1.857, 5.813], [4.285, 9.879, 1.069], [4.678, 6.819, 10.111], [7.584, 8.461, 4.796], [2.538, 10.03, 6.202]], "Y": [[0.287, 9.154, 3.051], [10.021, 6.519, 9.269], [9.614, 1.279, 1.712], [7.155, 10.59, 3.568], [1.647, 2.811, 3.945], [7.601, 5.142, 7.058], [4.921, 10.577, 9.742], [2.389, 6.85, 0.421], [4.735, 5.138, 2.644]]}}, "run_times": ["melt and quench on the learned potential PET-MAD-S 1.6 (with VASP's single points, to correct its pressure), 6 runs (98 atoms): 4,176 to 7,207 s each on 4 vCPUs (AMD EPYC, Intel Xeon).", "r²SCAN+rVV10 relaxation in VASP, 6 runs (98 atoms): 342 to 1,182 s each on 16 vCPUs (AMD EPYC).", "r²SCAN response to a field in VASP, 4 runs (98 atoms): 1,324 to 2,942 s each on 16 vCPUs (AMD EPYC).", "r²SCAN+rVV10 force constants in VASP, 4 runs (98 atoms): 681 to 911 s each on 16 vCPUs (AMD EPYC).", "r²SCAN+rVV10 elastic constants in VASP, 6 runs (98 atoms): 856 to 1,646 s each on 16 vCPUs (AMD EPYC, Intel Xeon).", "HSE06 levels in VASP, 4 runs (98 atoms): 235 to 375 s each on 16 vCPUs (AMD EPYC).", "r²SCAN optical spectrum in VASP, 4 runs (98 atoms): 577 to 1,163 s each on 16 vCPUs (AMD EPYC, Intel Xeon)."]}